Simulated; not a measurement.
{"formula": "Ca2CrNbO6", "space_group": "I4/m", "property": "relaxed structure and formation energy", "method": {"name": "r²SCAN+U (U = 1 eV on Cr)", "program": "dft", "known_error": "On oxides and halides with a U in our tests, it missed measured formation enthalpies by 0.03 eV per atom and volumes by 1% on average. Its competing phases and elements may have used any of our builds. Put on one zero, their energies agreed within 0.13 meV per atom in nine of ten, but about one magnetic run in fifty ended in another state."}, "notes": ["A learned potential took the relaxation's first steps, and DFT finished it. No distortion of lower symmetry was looked for, except any that an order of spins or orbitals brings, so the crystal may be unstable against one.", "The hull is built from a list of measured and predicted phases of these elements, in the same method. Most of those were relaxed by a learned potential and then loosely by DFT, which in a few left the potential's cell as it was.", "The energies of the metals with a U, and of O₂, F₂ and Cl₂, each have a shift that is fitted to measured formation enthalpies.", "A label such as O1 counts that element's sites, in the structure's order.", "The formation energy is relative to fcc Ca, Cr's fitted energy, bcc Nb and O₂'s fitted energy.", "Its gap is called direct or indirect in the zone of the magnetic cell, which is twice as large as the crystal's primitive cell and folds its bands.", "In our tests on oxides, the gap in r²SCAN with a U missed measured ones by 0.5 eV on average, and was about as often too wide as too narrow.", "r²SCAN+U can choose the wrong magnetic order, or give one to a crystal that really has none."], "values": {"formation_energy_eV_per_atom": -3.102, "energy_above_hull_meV_per_atom": 27, "band_gap_eV": 2.32, "gap_is_direct": false, "least_direct_gap_eV": 2.67, "density_g_per_cm3": 4.62, "volume_Å3_per_atom": 11.54, "magnetic_order": "antiferromagnetic", "kind_of_order_is_decided_in_this_method": true, "net_moment_μB_per_formula_unit": 0.0, "dimensions_of_bonding": 3, "is_polar": false, "nearest_neighbours_Å": {"Cr–O": 1.96, "Nb–O": 1.97, "Ca–O": 2.44}, "neighbours": {"Ca": "12 O (4 at 2.44, 4 at 2.71 and 4 at 3.09 Å) [distorted CaO₁₂ cuboctahedron]", "Cr": "6 O (2 at 1.96 and 4 at 1.97 Å) [CrO₆ octahedron]", "Nb": "6 O (2 at 1.97 and 4 at 1.98 Å) [NbO₆ octahedron]", "O1": "1 Cr at 1.96 Å, 1 Nb at 1.97 Å (Cr–O–Nb 180°) and 4 Ca at 2.71 Å", "O2": "1 Cr at 1.97 Å, 1 Nb at 1.98 Å (Cr–O–Nb 152°) and 4 Ca (2 at 2.44 and 2 at 3.09 Å)"}, "shortest_distances_of_other_pairs_Å": {"Ca–Cr": 3.35, "Ca–Nb": 3.35, "Ca–Ca": 3.83, "Cr–Nb": 3.83}, "lowest_mixture_of_other_formulas": [{"formula": "Ca4Nb2O9", "space_group": "P2_1/c", "share_of_atoms": 0.375, "formation_energy_eV_per_atom": -3.332, "structure_is_from": "the Materials Project"}, {"formula": "CaCr2O4", "space_group": "Pnma", "share_of_atoms": 0.35, "formation_energy_eV_per_atom": -2.708, "structure_is_from": "the Materials Project"}, {"formula": "Ca2Nb2O7", "space_group": "P2_1", "share_of_atoms": 0.275, "formation_energy_eV_per_atom": -3.294, "structure_is_from": "the Materials Project"}], "energy_above_that_mixture_meV_per_atom": 1}, "structure": {"cell": {"a": 5.422, "c": 7.849}, "sites": [["Ca", "4d", 0, 0.5, 0.25], ["Cr", "2a", 0, 0, 0], ["Nb", "2b", 0, 0, 0.5], ["O", "4e", 0, 0, 0.2493], ["O", "8h", 0.1882, 0.3115, 0]], "relaxed_in": "r²SCAN+U (U = 1 eV on Cr)", "before_relaxation": {"source": "a calculated one from the Open Quantum Materials Database", "space_group": "I4/m", "cell": {"a": 5.459, "c": 7.905}, "sites": [["Ca", "4d", 0, 0.5, 0.25], ["Cr", "2a", 0, 0, 0], ["Nb", "2b", 0, 0, 0.5], ["O", "4e", 0, 0, 0.2491], ["O", "8h", 0.1834, 0.3155, 0]]}}, "notes_on_the_results": {"notes": ["Through its 12 O, Ca shares faces with 6 Ca, 4 Cr and 4 Nb, and corners with 12 Ca. Through its 6 O, Cr shares faces with 8 Ca, and corners with 6 Nb. Through its 6 O, Nb shares faces with 8 Ca, and corners with 6 Cr.", "The crystal lies 27 meV per atom above another structure of this formula, one from our own calculations in space group P2_1/c. That structure has a formation energy of −3.129 eV per atom and 11.5 Å³ per atom, and is listed with 20 atoms in its primitive cell. On its own mesh of k-points, that structure's gap is 2.5 eV in r²SCAN+U (a full calculation may find another magnetic order, and a gap that differs by about 1 eV).", "Occupations of the d shells' natural orbitals, out of 1 for each spin, with U = 1 eV on Cr: Cr, majority 0.98, 0.97 × 2, 0.30 × 2 and minority 0.24 × 2, 0.11 × 2, 0.10."]}, "run_times": {"relaxation_and_ground_state": ["The learned potential PET-OMat, first guess at the structure, which DFT may not use (10 atoms): 13 s on 4 vCPUs (Intel Xeon).", "r²SCAN+U single point, 11 runs: from 6 s (10 atoms, 75 k-points, light settings) to 22 s (20 atoms, 54 k-points, spin-polarised, light settings) on 4 vCPUs (AMD EPYC), summing to 2.2 min.", "r²SCAN+U single point, 2 runs (20 atoms, spin-polarised): 11 s (64 k-points, light settings) and 11 s (200 k-points) on 16 vCPUs (AMD EPYC).", "r²SCAN+U relaxation (10 atoms, 75 k-points, spin-polarised, 5 steps): 15 s on 4 vCPUs (AMD EPYC).", "r²SCAN+U single point with band energies, 2 runs (20 atoms, 200 k-points, spin-polarised): 19 s (bands at 21 k-points) and 23 s (bands at 55 k-points) on 16 vCPUs (AMD EPYC).", "Together these used 28 vCPU-minutes."]}}